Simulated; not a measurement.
{"material": "KTaO₃/Ba₀.₅Sr₀.₅Hf₀.₅Sn₀.₅O₃ on SrHfO₃(001)", "family": "junctions of perovskite oxides", "design": {"substrate": "SrHfO3", "face": "001", "first": "KTaO3", "second": "Ba0.5Sr0.5Hf0.5Sn0.5O3"}, "junction": "KTaO₃/Ba₀.₅Sr₀.₅Hf₀.₅Sn₀.₅O₃ on SrHfO₃(001)", "structure": "perovskite", "substrate": "SrHfO₃", "face": "(001)", "method": {"program": "dft", "version": "0.2.0 for most permittivities and relaxations of superlattices", "settings": "PAW at 520 eV. Each layer is relaxed in r²SCAN as a strained bulk crystal. Its band edges are those of a dielectric-dependent hybrid, which is PBE0 with its share of exact exchange set once to the inverse of the layer's electronic permittivity in r²SCAN. r²SCAN adds the shifts from a finer k-mesh and from spin–orbit coupling. The potentials at the atoms of an r²SCAN superlattice line up the two layers, whose middles are held while the interfaces relax, and the barriers are the mean of its two interfaces'."}, "check_against_measurements": {"summary": "The barrier for holes was compared with five measured junctions (Schafranek et al., 2011; Treske et al., 2015; Baniecki et al., 2017; Kim et al., 2019; Hoffmann et al., 2026), which are too few for a verdict. Two of the five are photoemission values that their authors think 0.3 and 0.4 eV too small, and two more junctions were left out since laboratories disagree. Its mean error was 0.58 eV in a value, more than the measured values' mean size of 0.34 eV, and 0.43 eV in a change between two junctions, which beats predicting no change (0.73 eV) only through one of the five. Two barriers calculated as 1.1 eV were measured as 0.16 and 0.30 eV, and one calculated as −0.54 eV as 0.15 eV. HSE06, which hadn't been chosen beforehand, did better on the same five, with 0.37 eV in a value and 0.16 eV in a change. The barrier for electrons did worse than predicting no change, with a mean error of 1.2 eV on six junctions, whose values were derived from valence offsets and gaps, or from tunnelling fits that their authors call underestimates (Kim et al., 2017 and 2019; Cho et al., 2021). Alloys and the gaps are unchecked.", "properties": {"barrier for holes": {"bar": "missed, with too few cases, an error in a change of 0.43 eV, against a bar of 0.35 and 0.73 for predicting no change, and an error in a value of 0.58 eV, against a bar of 0.17", "least_change_taken_as_resolved": "0.75 eV"}}, "failed": {"barrier for electrons": "an error in a change of 0.83 eV, against a bar of 0.13 and 0.27 for predicting no change"}}, "warnings": "An alloy is one small ordered cell, the interfaces are undoped, and the atoms don't vibrate. Whether a layer could be grown, or would relax its strain, separate or take another structure, is untested. Each bulk layer keeps a centre of inversion, so a ferroelectric is calculated unpolarised. The superlattice's free planes can polarise. In five junctions with a titanate, barring their moves in the plane changed the r²SCAN line-up by up to 0.05 eV. Relaxed in the DFT code's r²SCAN, eleven alloys' lattice constants lay from 0.1% below to 0.8% above the interpolated ones, so an alloy's strains can be out by that much. Two B cations in equal amounts are in rock-salt order, whose gap may be far from a random alloy's. The layers share an AO plane at one interface and a BO₂ plane at the other, and the barriers are the mean of the two. Those planes leave no charge even where the cations' valences differ, so any electron gas is left out.", "definitions": "The barrier for electrons is the second layer's conduction edge less the first's, and that for holes is the first's valence edge less the second's. Of the four methods, the last is the result, and the only one that the check against measurements speaks of. The substrate only sets the lattice in the plane. Strain is positive under tension, against a lattice that in an alloy is interpolated linearly between calculated ones.", "barriers_from_the_first_layer_into_the_second_eV": {"r²SCAN": {"electrons": 2.4, "holes": 0.184}, "HSE06": {"electrons": 2.336, "holes": 0.271}, "dielectric-dependent hybrid": {"electrons": 2.455, "holes": 0.543}, "that hybrid with spin–orbit coupling": {"electrons": 2.597, "holes": 0.539}}, "calculated_alignment": "straddling (type I)", "layers": [{"material": "KTaO₃", "is_an_ordered_model_of_an_alloy": false, "strains_along_the_cell_vectors_in_the_plane_percent": [2.43, 2.43], "principal_strains_in_the_plane_percent": [2.43, 2.43], "strain_along_the_growth_percent": -0.81, "mean_bonds_A": {"Ta–O": 2.022}, "mean_B_O_B_angles_degrees": {"in the plane": 180.0, "across the plane": 180.0}, "electronic_permittivity_r2scan": 4.99, "share_of_exact_exchange": 0.2, "orbitals_of_the_edges_r2scan": {"valence": {"O 2p": 1.0}, "conduction": {"Ta 5d": 1.0}}, "gap_eV": {"r²SCAN": 2.45, "HSE06": 3.391, "dielectric-dependent hybrid": 3.701, "that hybrid with spin–orbit coupling": 3.568}, "structure_before_relaxing_A": {"symbols": ["O", "O", "O", "O", "O", "O", "O", "O", "O", "O", "O", "O", "Ta", "Ta", "Ta", "Ta", "K", "K", "K", "K"], "cell": [[5.78, 0.0, 0.0], [0.0, 5.78, 0.0], [0.0, 0.0, 7.865969]], "positions": [[1.3005, 1.5895, -0.196659], [4.1905, 1.3005, 0.196659], [1.5895, 4.4795, -0.196659], [4.4795, 4.1905, 0.196659], [0.288985, 0.0, 1.966492], [2.601015, 2.89, 1.966492], [1.3005, 1.5895, 4.129644], [4.1905, 1.3005, 3.736325], [1.5895, 4.4795, 4.129644], [4.4795, 4.1905, 3.736325], [-0.288985, 0.0, 5.899477], [3.178985, 2.89, 5.899477], [0.0, 0.0, 0.0], [2.89, 2.89, 0.0], [0.0, 0.0, 3.932984], [2.89, 2.89, 3.932984], [2.89, 0.0, 1.966492], [0.0, 2.89, 1.966492], [2.89, 0.0, 5.899477], [0.0, 2.89, 5.899477]]}, "structure_after_relaxing_A": {"symbols": ["O", "O", "O", "O", "O", "O", "O", "O", "O", "O", "O", "O", "Ta", "Ta", "Ta", "Ta", "K", "K", "K", "K"], "cell": [[5.78, 0.0, 0.0], [0.0, 5.78, 0.0], [0.0, 0.0, 7.91509]], "positions": [[1.445002, 1.444998, 7.915083], [4.335002, 1.445002, 7e-06], [1.444998, 4.334998, 7.915083], [4.334998, 4.335002, 7e-06], [2.1e-05, 0.0, 1.978772], [2.889979, 2.89, 1.978772], [1.445002, 1.444998, 3.957552], [4.335002, 1.445002, 3.957538], [1.444998, 4.334998, 3.957552], [4.334998, 4.335002, 3.957538], [5.779979, -0.0, 5.936317], [2.890021, 2.89, 5.936317], [0.0, 0.0, 0.0], [2.89, 2.89, 0.0], [0.0, 0.0, 3.957545], [2.89, 2.89, 3.957545], [2.89, 1.1e-05, 1.978772], [-0.0, 2.890011, 1.978772], [2.89, -1.1e-05, 5.936317], [0.0, 2.889989, 5.936317]]}}, {"material": "Ba₀.₅Sr₀.₅Hf₀.₅Sn₀.₅O₃", "is_an_ordered_model_of_an_alloy": true, "strains_along_the_cell_vectors_in_the_plane_percent": [-0.57, -0.57], "principal_strains_in_the_plane_percent": [-0.57, -0.57], "strain_along_the_growth_percent": 0.42, "mean_bonds_A": {"Hf–O": 2.068, "Sn–O": 2.056}, "mean_B_O_B_angles_degrees": {"in the plane": 169.3, "across the plane": 166.8}, "electronic_permittivity_r2scan": 4.06, "share_of_exact_exchange": 0.246, "orbitals_of_the_edges_r2scan": {"valence": {"O 2p": 0.995}, "conduction": {"O 2s": 0.282, "O 2p": 0.122, "Hf 5s": 0.006, "Hf 6s": 0.102, "Sn 5s": 0.25, "Ba 5s": 0.012, "Ba 6s": 0.111, "Sr 4s": 0.007, "Sr 5s": 0.108}}, "gap_eV": {"r²SCAN": 5.034, "HSE06": 5.997, "dielectric-dependent hybrid": 6.699, "that hybrid with spin–orbit coupling": 6.703}, "structure_before_relaxing_A": {"symbols": ["O", "O", "O", "O", "O", "O", "O", "O", "O", "O", "O", "O", "Hf", "Sn", "Sn", "Hf", "Ba", "Sr", "Ba", "Sr"], "cell": [[5.78, 0.0, 0.0], [0.0, 5.78, 0.0], [0.0, 0.0, 8.24913]], "positions": [[1.3005, 1.5895, -0.206224], [4.1905, 1.3005, 0.206224], [1.5895, 4.4795, -0.206224], [4.4795, 4.1905, 0.206224], [0.289006, 0.0, 2.062282], [2.600994, 2.89, 2.062282], [1.3005, 1.5895, 4.330789], [4.1905, 1.3005, 3.918341], [1.5895, 4.4795, 4.330789], [4.4795, 4.1905, 3.918341], [-0.289006, 0.0, 6.186847], [3.179006, 2.89, 6.186847], [0.0, 0.0, 0.0], [2.89, 2.89, 0.0], [0.0, 0.0, 4.124565], [2.89, 2.89, 4.124565], [2.89, 0.0, 2.062282], [0.0, 2.89, 2.062282], [2.89, 0.0, 6.186847], [0.0, 2.89, 6.186847]]}, "structure_after_relaxing_A": {"symbols": ["O", "O", "O", "O", "O", "O", "O", "O", "O", "O", "O", "O", "Hf", "Sn", "Sn", "Hf", "Ba", "Sr", "Ba", "Sr"], "cell": [[5.78, 0.0, 0.0], [0.0, 5.78, 0.0], [-0.000123, -2.9e-05, 8.255313]], "positions": [[1.339281, 1.561041, 8.021097], [4.259956, 1.379654, -0.001326], [1.519921, 4.400316, 8.256639], [4.440597, 4.21893, 0.234216], [0.132161, 0.198371, 2.067949], [2.691383, 2.757926, 2.059712], [1.328138, 1.551303, 4.361862], [4.268787, 1.369155, 4.126085], [1.51109, 4.410816, 4.129227], [4.451739, 4.228667, 3.89345], [5.647716, -0.1984, 6.187364], [3.088494, 3.022045, 6.195601], [0.0, 0.0, -0.0], [2.89, 2.89, -0.0], [-6.1e-05, -1.5e-05, 4.127656], [2.889939, 2.889985, 4.127656], [2.914072, -0.024135, 2.063794], [0.030746, 2.859176, 2.063704], [2.865805, 0.024106, 6.191518], [-0.030869, 2.920794, 6.191609]]}}], "superlattice": {"thicknesses_A": {"Ba₀.₅Sr₀.₅Hf₀.₅Sn₀.₅O₃": 22.7, "KTaO₃": 25.7}, "atoms_held": [1, 3, 6, 8, 11, 14, 17, 20, 23, 26, 29, 31, 34, 36, 39, 42, 45, 48, 51, 53, 56, 59, 63, 66, 70, 73, 76, 79, 82, 85, 89, 92, 95, 98, 102, 105, 108, 111, 115, 118], "structure_before_relaxing_A": {"symbols": ["O", "O", "O", "O", "O", "O", "O", "O", "O", "O", "O", "O", "O", "O", "O", "O", "O", "O", "O", "O", "O", "O", "O", "O", "O", "O", "O", "O", "O", "O", "O", "O", "O", "Hf", "Hf", "Hf", "Sn", "Sn", "Sn", "Sn", "Sn", "Hf", "Hf", "Hf", "Ba", "Ba", "Ba", "Sr", "Sr", "Sr", "Ba", "Ba", "Sr", "Sr", "Sr", "O", "O", "O", "O", "O", "O", "O", "O", "O", "O", "O", "O", "O", "O", "O", "O", "O", "O", "O", "O", "O", "O", "O", "O", "O", "O", "O", "O", "O", "O", "O", "O", "O", "O", "O", "O", "O", "O", "O", "Ta", "Ta", "Ta", "Ta", "Ta", "Ta", "Ta", "Ta", "Ta", "Ta", "Ta", "Ta", "Ta", "K", "K", "K", "K", "K", "K", "K", "K", "K", "K", "K", "K", "K"], "cell": [[5.78, 0.0, 0.0], [0.0, 5.78, 0.0], [-0.000338, -8e-05, 48.426153]], "positions": [[1.339066, 1.56099, 48.191937], [1.339281, 1.561041, 8.021097], [1.339158, 1.561012, 16.27641], [4.259833, 1.379625, 8.253987], [4.25971, 1.379596, 16.5093], [1.520044, 4.400345, 0.001326], [1.519921, 4.400316, 8.256639], [1.519798, 4.400287, 16.511952], [4.440474, 4.218901, 8.489529], [4.440351, 4.218872, 16.744842], [0.132161, 0.198371, 2.067949], [0.132038, 0.198342, 10.323262], [0.131915, 0.198313, 18.578575], [2.691383, 2.757926, 2.059712], [2.69126, 2.757897, 10.315025], [2.691137, 2.757868, 18.570338], [1.328138, 1.551303, 4.361862], [1.328015, 1.551274, 12.617175], [1.327892, 1.551245, 20.872488], [4.268787, 1.369155, 4.126085], [4.268664, 1.369126, 12.381398], [4.268541, 1.369097, 20.636711], [1.51109, 4.410816, 4.129227], [1.510967, 4.410787, 12.38454], [1.510844, 4.410758, 20.639853], [4.451739, 4.228667, 3.89345], [4.451616, 4.228638, 12.148763], [4.451493, 4.228609, 20.404076], [5.647716, 5.5816, 6.187364], [5.647593, 5.581571, 14.442677], [3.088494, 3.022045, 6.195601], [3.088371, 3.022016, 14.450914], [3.088248, 3.021987, 22.706227], [-0.0, 0.0, 0.0], [5.779877, 5.779971, 8.255313], [5.779754, 5.779942, 16.510626], [2.889877, 2.889971, 8.255313], [2.889754, 2.889942, 16.510626], [5.779939, 5.779985, 4.127656], [5.779816, 5.779956, 12.382969], [5.779693, 5.779927, 20.638282], [2.889939, 2.889985, 4.127656], [2.889816, 2.889956, 12.382969], [2.889693, 2.889927, 20.638282], [2.914072, 5.755865, 2.063794], [2.913949, 5.755836, 10.319107], [2.913826, 5.755807, 18.57442], [0.030746, 2.859176, 2.063704], [0.030623, 2.859147, 10.319017], [0.0305, 2.859118, 18.57433], [2.865805, 0.024106, 6.191518], [2.865682, 0.024077, 14.446831], [5.749131, 2.920794, 6.191609], [5.749008, 2.920765, 14.446922], [5.748885, 2.920736, 22.702235], [1.444664, 1.444918, 24.680876], [1.444664, 1.444918, 32.595966], [1.444664, 1.444918, 40.511056], [4.334664, 1.444922, 24.68089], [4.334664, 1.444922, 32.59598], [4.334664, 1.444922, 40.51107], [4.335002, 1.445002, 7e-06], [1.44466, 4.334918, 24.680876], [1.44466, 4.334918, 32.595966], [1.44466, 4.334918, 40.511056], [4.33466, 4.334922, 24.68089], [4.33466, 4.334922, 32.59598], [4.33466, 4.334922, 40.51107], [4.334998, 4.335002, 7e-06], [5.779683, 5.77992, 26.659655], [5.779683, 5.77992, 34.574745], [5.779683, 5.77992, 42.489835], [2.889641, 2.88992, 26.659655], [2.889641, 2.88992, 34.574745], [2.889641, 2.88992, 42.489835], [1.444664, 1.444918, 28.638435], [1.444664, 1.444918, 36.553525], [1.444664, 1.444918, 44.468615], [4.334664, 1.444922, 28.638421], [4.334664, 1.444922, 36.553511], [4.334664, 1.444922, 44.468601], [1.44466, 4.334918, 28.638435], [1.44466, 4.334918, 36.553525], [1.44466, 4.334918, 44.468615], [4.33466, 4.334922, 28.638421], [4.33466, 4.334922, 36.553511], [4.33466, 4.334922, 44.468601], [5.779641, 5.77992, 22.70211], [5.779641, 5.77992, 30.6172], [5.779641, 5.77992, 38.53229], [5.779641, 5.77992, 46.44738], [2.889683, 2.88992, 30.6172], [2.889683, 2.88992, 38.53229], [2.889683, 2.88992, 46.44738], [5.779662, 5.77992, 24.680883], [5.779662, 5.77992, 32.595973], [5.779662, 5.77992, 40.511063], [2.889662, 2.88992, 24.680883], [2.889662, 2.88992, 32.595973], [2.889662, 2.88992, 40.511063], [2.89, 2.89, 0.0], [5.779662, 5.77992, 28.638428], [5.779662, 5.77992, 36.553518], [5.779662, 5.77992, 44.468608], [2.889662, 2.88992, 28.638428], [2.889662, 2.88992, 36.553518], [2.889662, 2.88992, 44.468608], [2.889662, 5.779931, 26.659655], [2.889662, 5.779931, 34.574745], [2.889662, -6.9e-05, 42.489835], [5.779662, 2.889931, 26.659655], [5.779662, 2.889931, 34.574745], [5.779662, 2.889931, 42.489835], [2.889662, 5.779909, 22.70211], [2.889662, 5.779909, 30.6172], [2.889662, 5.779909, 38.53229], [2.889662, 5.779909, 46.44738], [5.779662, 2.889909, 30.6172], [5.779662, 2.889909, 38.53229], [5.779662, 2.889909, 46.44738]]}, "structure_after_relaxing_A": {"symbols": ["O", "O", "O", "O", "O", "O", "O", "O", "O", "O", "O", "O", "O", "O", "O", "O", "O", "O", "O", "O", "O", "O", "O", "O", "O", "O", "O", "O", "O", "O", "O", "O", "O", "Hf", "Hf", "Hf", "Sn", "Sn", "Sn", "Sn", "Sn", "Hf", "Hf", "Hf", "Ba", "Ba", "Ba", "Sr", "Sr", "Sr", "Ba", "Ba", "Sr", "Sr", "Sr", "O", "O", "O", "O", "O", "O", "O", "O", "O", "O", "O", "O", "O", "O", "O", "O", "O", "O", "O", "O", "O", "O", "O", "O", "O", "O", "O", "O", "O", "O", "O", "O", "O", "O", "O", "O", "O", "O", "O", "Ta", "Ta", "Ta", "Ta", "Ta", "Ta", "Ta", "Ta", "Ta", "Ta", "Ta", "Ta", "Ta", "K", "K", "K", "K", "K", "K", "K", "K", "K", "K", "K", "K", "K"], "cell": [[5.78, 0.0, 0.0], [0.0, 5.78, 0.0], [-0.000338, -8e-05, 48.426153]], "positions": [[1.498755, 1.46828, 48.460542], [1.339281, 1.561041, 8.021097], [1.312274, 1.590569, 16.301933], [4.259833, 1.379625, 8.253987], [4.227216, 1.345894, 16.516892], [1.46813, 4.275854, 0.124234], [1.519921, 4.400316, 8.256639], [1.555633, 4.433758, 16.517896], [4.440474, 4.218901, 8.489529], [4.471224, 4.188007, 16.733227], [0.078726, 0.132057, 2.082222], [0.132038, 0.198342, 10.323262], [0.108221, 0.15896, 18.582805], [2.791358, 2.814995, 2.041506], [2.69126, 2.757897, 10.315025], [2.728843, 2.785335, 18.579482], [1.316949, 1.563882, 4.306543], [1.328015, 1.551274, 12.617175], [1.37848, 1.499853, 20.799734], [4.252178, 1.34649, 4.139927], [4.268664, 1.369126, 12.381398], [4.36587, 1.471187, 20.642356], [1.534334, 4.420818, 4.129402], [1.510967, 4.410787, 12.38454], [1.404668, 4.312392, 20.652712], [4.478945, 4.197082, 3.944377], [4.451616, 4.228638, 12.148763], [4.390992, 4.290608, 20.506272], [5.664123, 5.592287, 6.188624], [5.647593, 5.581571, 14.442677], [3.075908, 3.012076, 6.198863], [3.088371, 3.022016, 14.450914], [3.030845, 2.945119, 22.753209], [0.016668, -0.011291, 0.015848], [5.779877, 5.779971, 8.255313], [5.777862, 5.776225, 16.517379], [2.889877, 2.889971, 8.255313], [2.892937, 2.891845, 16.514369], [5.778945, 5.77043, 4.133223], [5.779816, 5.779956, 12.382969], [5.782922, 5.786488, 20.646345], [2.900406, 2.891573, 4.138533], [2.889816, 2.889956, 12.382969], [2.871148, 2.880675, 20.638771], [2.905001, 5.764324, 2.070917], [2.913949, 5.755836, 10.319107], [2.909912, 5.758519, 18.613279], [0.023219, 2.853559, 2.055256], [0.030623, 2.859147, 10.319017], [0.022376, 2.862685, 18.60593], [2.866046, 0.023281, 6.195818], [2.865682, 0.024077, 14.446831], [5.750007, 2.918122, 6.19008], [5.749008, 2.920765, 14.446922], [5.696931, 2.897368, 22.581853], [1.444809, 1.482936, 24.595596], [1.444664, 1.444918, 32.595966], [1.47472, 1.46545, 40.507509], [4.372187, 1.437784, 24.658101], [4.334664, 1.444922, 32.59598], [4.360805, 1.426241, 40.508629], [4.327032, 1.50436, 0.118098], [1.441709, 4.290979, 24.646241], [1.44466, 4.334918, 32.595966], [1.473711, 4.314089, 40.509965], [4.375242, 4.327556, 24.718153], [4.33466, 4.334922, 32.59598], [4.362633, 4.352932, 40.511238], [4.314149, 4.284687, 0.1953], [5.819045, 5.810901, 26.657861], [5.779683, 5.77992, 34.574745], [5.785231, 5.784294, 42.478957], [2.894102, 2.89039, 26.658487], [2.889641, 2.88992, 34.574745], [2.890599, 2.885511, 42.488561], [1.469573, 1.464803, 28.645704], [1.444664, 1.444918, 36.553525], [1.43495, 1.425115, 44.478463], [4.310034, 1.45935, 28.635984], [4.334664, 1.444922, 36.553511], [4.314324, 1.471842, 44.462818], [1.42156, 4.34988, 28.636634], [1.44466, 4.334918, 36.553525], [1.435326, 4.352057, 44.462688], [4.359826, 4.35727, 28.62453], [4.33466, 4.334922, 36.553511], [4.316699, 4.309241, 44.445408], [5.738351, 5.696283, 22.741124], [5.780197, 5.79478, 30.613975], [5.779641, 5.77992, 38.53229], [5.73034, 5.758257, 46.398808], [2.895183, 2.909767, 30.614794], [2.889683, 2.88992, 38.53229], [2.90326, 2.919, 46.464517], [5.644405, 5.762716, 24.669808], [5.779662, 5.77992, 32.595973], [5.640876, 5.778895, 40.515444], [2.763518, 2.883837, 24.668557], [2.889662, 2.88992, 32.595973], [2.752614, 2.888422, 40.508714], [2.894889, 2.870015, 0.006675], [5.778003, 5.62721, 28.635604], [5.779662, 5.77992, 36.553518], [5.935887, 5.776678, 44.47106], [2.885205, 2.735013, 28.637663], [2.889662, 2.88992, 36.553518], [3.041566, 2.891891, 44.454795], [2.852095, 5.731852, 26.662367], [2.889662, 5.779931, 34.574745], [2.893293, 0.001857, 42.481842], [5.747196, 2.838067, 26.676461], [5.779662, 2.889931, 34.574745], [5.784581, 2.889146, 42.482441], [2.840402, 5.778215, 22.641819], [2.890484, 5.73798, 30.630147], [2.889662, 5.779909, 38.53229], [2.946589, 5.775539, 46.433771], [5.778802, 2.849343, 30.630981], [5.779662, 2.889909, 38.53229], [5.831235, 2.883112, 46.438887]]}}, "run_times": ["r²SCAN relaxation of a strained layer in the DFT code, 4 runs (20 atoms): 20 to 199 s each on 16 vCPUs (AMD EPYC, Intel Xeon).", "r²SCAN bands and permittivity of a strained layer in the DFT code, 2 runs (20 atoms): 63 to 110 s each on 16 vCPUs (AMD EPYC, Intel Xeon).", "r²SCAN, HSE06, dielectric-dependent hybrid and spin–orbit levels of a strained layer in the DFT code, 2 runs (20 atoms): 128 to 384 s each on 16 vCPUs (Intel Xeon).", "r²SCAN relaxation of the superlattice (120 atoms): 443 s on 16 vCPUs (Intel Xeon)."]}